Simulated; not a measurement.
{"material": "amorphous SiO₂/largely crystalline HfO₂ with an oxide layer of 50% Mo and 50% Y", "family": "dipole layers between amorphous silica and largely crystalline hafnia", "design": {"dopant": "Y", "codopant": "Mo", "share": 50}, "added_cations_1e14_per_cm2": {"Mo": 3.63, "Y": 3.63}, "method": "Learned potentials made this structure. NEP89 quenched the two films, and PET-MAD relaxed them, and then, with every mass set to 25 u, melted the middle of the stack at 5000 K, held it at 3200 K for 4.5 ps, cooled it to 1400 K in 9 ps and then to 100 K, and relaxed it. r²SCAN at 500 eV (PAW, Γ point, dipole correction) then relaxed it for up to 12 steps, towards 0.12 eV/Å. Atoms tagged 0 stayed where the potentials put them, and those tagged 2 moved as one body. The undoped stacks' and crystalline oxides' values were calculated beforehand in the DFT code, with the same PAW files. A threshold shift is the vacuum step of a blank, which is the same stack with a layer of HfO₂, less this stack's.", "check_against_measurements": "This method missed its check: for six elements, differences between mean shifts were 0.32 V off, where 0.25 was allowed and predicting no change gives 0.44. That supports a large change's direction, and not its size. The other quantities are unchecked. No measured shift was compared for Mo. Measured with Y alone, in other stacks: −0.14 V for 0.1 nm of its oxide, and −0.22 V for 0.7 nm (Zheng et al., IEEE Transactions on Electron Devices, 2022).", "limits": "There is no silicon channel, gate metal or fixed charge, and the layer was put at the interface by hand. The potentials have no explicit long-range electrostatics. PET-MAD's energies favour large dipoles more than r²SCAN's do, so it probably exaggerates differences between layers. The slab's free faces can set its gap. The melt's height is fixed by an assumed volume for each oxide, which the added thickness mostly repeats.", "note": "This is one small glass. Its step scatters from glass to glass by 0.6 to 1.2 V, depending on the layer, so only the mean of many is a prediction. A state's shares are as the DFT code divides it among the atoms, and another division would give other shares.", "zero_of_the_shifts": "The blank only adds HfO₂ to HfO₂, which should shift nothing, yet its vacuum step lies 0.26 ± 0.05 V from that of the stack with no layer, for an unknown cause. So the zero of these shifts is unsure by about that much, and those from the blank were mostly more negative than the measured ones. This layer's mean shift is negative from the blank and positive from the stack with no layer, so the calculation doesn't show which way it moves a threshold.", "threshold_shift_of_all_cells_V": {"mean": -0.226, "standard_error": 0.074, "cells": 128, "mean_from_the_stack_with_no_layer": 0.039}, "r2SCAN": {"vacuum_step_hafnia_less_silica_eV": -1.375, "slab_gap_eV": 2.8, "highest_filled_state_shares": {"O": 0.95, "Si": 0.03, "Hf": 0.0, "Mo": 0.0, "Y": 0.01}, "lowest_empty_state_shares": {"O": 0.36, "Si": 0.01, "Hf": 0.04, "Mo": 0.58, "Y": 0.02}, "threshold_shift_V": 0.009, "largest_force_left_eV_per_angstrom": 0.176, "dopants": {"Mo": {"effective_coordination_number": 4.13, "oxygen_bond_angstrom": 1.791, "share_of_its_oxygens_on_Si": 0.22, "share_of_its_oxygens_on_Hf": 0.28}, "Y": {"effective_coordination_number": 5.81, "oxygen_bond_angstrom": 2.281, "share_of_its_oxygens_on_Si": 0.38, "share_of_its_oxygens_on_Hf": 0.29}}, "Si_O_Si_bridges": 44, "oxygens_on_one_Si": 8, "O_O_bonds": 0}, "structure_from_the_learned_potentials": {"cell_angstrom": [10.5, 10.5, 30.0], "elements": "O O O O O Si Si O Si Si Si Si O O O O O O Si O O O Si O Si Si O Si Si O O O O O O Si O O O O Si O O O O Si Si Si O O O Si Si Si O O O O O O O Si O O O Si O O Si Si O O Hf O O O Hf Hf O O O O Hf O O Hf O O Hf O Hf O O O Hf O O O O O Hf Hf O O O O O O O Hf O O O O O O O Hf Hf Hf Hf O O O O O Hf O O Hf Hf O O Hf Hf O O Hf Hf O Hf Hf O O O O O O O O O O O Mo O O Y O O Y O Mo Y Mo Mo O Y O O O", "tags": "00011101110100101100001110110011101000110001010010101100001001111000111112211211212111211122221112222112222221121112112221112222221211211211122111111111111111111111111111", "positions_angstrom": [[0.65, 7.372, 8.652], [7.923, 1.244, 8.88], [8.606, 9.774, 5.867], [3.648, 2.333, 14.848], [3.127, 10.176, 14.372], [7.642, 7.112, 10.017], [7.054, 9.508, 6.31], [6.883, 8.214, 10.892], [8.085, 2.834, 9.253], [3.918, 6.262, 12.733], [3.577, 5.791, 7.242], [3.985, 9.023, 13.676], [9.646, 9.429, 8.175], [1.666, 3.479, 5.315], [9.187, 7.608, 10.161], [0.365, 2.667, 7.413], [10.369, 3.955, 12.515], [3.91, 8.036, 17.205], [6.63, 6.561, 7.045], [2.725, 1.775, 6.937], [2.504, 6.864, 6.643], [7.392, 6.573, 8.49], [3.151, 0.957, 15.439], [0.754, 1.632, 11.206], [5.356, 3.08, 11.007], [6.426, 0.661, 8.618], [5.458, 0.244, 9.879], [6.725, 5.34, 12.146], [10.016, 9.482, 6.607], [9.395, 3.806, 5.542], [9.371, 3.16, 10.182], [7.348, 5.651, 10.713], [4.923, 9.714, 12.448], [0.58, 0.2, 6.424], [4.891, 1.748, 11.792], [1.262, 1.297, 7.426], [8.175, 3.65, 7.856], [7.003, 2.709, 5.616], [6.65, 3.028, 10.038], [3.292, 5.812, 11.302], [0.353, 3.848, 6.267], [1.536, 0.612, 8.855], [5.041, 6.431, 7.334], [2.943, 0.081, 10.979], [3.737, 4.37, 6.496], [9.183, 4.21, 13.636], [5.783, 1.675, 5.925], [3.136, 2.977, 5.931], [5.834, 3.995, 12.269], [4.432, 2.27, 5.198], [5.113, 8.313, 14.653], [7.929, 3.869, 6.269], [2.899, 4.754, 10.143], [1.421, 0.346, 10.435], [6.676, 9.743, 7.883], [6.801, 7.912, 6.14], [5.627, 1.62, 7.56], [6.175, 0.134, 5.484], [9.814, 7.036, 17.042], [0.434, 5.36, 6.883], [0.163, 8.031, 6.19], [10.264, 8.512, 9.388], [0.529, 9.472, 10.483], [4.093, 3.633, 10.168], [8.01, 5.211, 13.091], [0.928, 6.899, 7.096], [2.892, 5.455, 8.674], [7.207, 5.324, 6.158], [4.538, 0.28, 11.217], [0.234, 3.203, 11.095], [1.45, 4.053, 10.413], [9.368, 4.649, 15.161], [10.292, 2.58, 19.622], [1.507, 0.162, 22.789], [10.252, 8.268, 24.799], [6.802, 6.541, 21.155], [6.83, 7.759, 19.499], [3.255, 1.579, 23.272], [0.874, 6.725, 14.501], [10.28, 1.296, 21.202], [6.756, 0.209, 24.744], [3.344, 9.337, 20.371], [10.253, 6.828, 23.275], [5.628, 9.479, 18.75], [9.367, 0.893, 18.928], [8.433, 5.043, 20.698], [5.003, 7.942, 22.985], [3.268, 1.276, 21.162], [1.521, 10.341, 20.62], [7.062, 1.296, 17.83], [5.004, 9.415, 24.374], [8.515, 5.414, 22.79], [3.254, 0.21, 24.745], [8.501, 7.94, 22.988], [3.159, 2.647, 19.622], [6.605, 4.102, 20.656], [6.86, 1.287, 20.96], [6.75, 8.268, 24.802], [5.004, 2.693, 22.982], [6.755, 5.458, 24.744], [5.004, 4.165, 24.372], [1.458, 5.21, 20.695], [1.447, 3.756, 19.176], [10.257, 5.459, 24.749], [3.254, 5.46, 24.747], [3.255, 8.27, 24.8], [8.515, 0.162, 22.79], [1.506, 5.412, 22.79], [10.256, 0.208, 24.747], [10.188, 7.694, 19.323], [3.172, 4.034, 21.086], [8.504, 2.691, 22.987], [3.119, 6.593, 21.087], [10.306, 9.214, 20.84], [6.853, 9.686, 16.187], [1.503, 7.94, 22.988], [6.762, 9.255, 20.911], [3.097, 7.765, 19.119], [3.252, 6.83, 23.274], [6.752, 6.829, 23.275], [1.504, 9.415, 24.374], [8.414, 6.32, 19.119], [10.21, 4.034, 21.051], [4.93, 6.859, 19.396], [5.009, 0.166, 22.789], [10.256, 3.018, 24.796], [8.504, 9.414, 24.374], [6.752, 3.019, 24.798], [1.507, 2.691, 22.985], [1.506, 4.164, 24.374], [8.586, 10.402, 20.577], [3.256, 3.018, 24.799], [8.522, 8.902, 19.063], [4.863, 5.28, 20.682], [6.753, 1.581, 23.274], [10.216, 6.557, 21.047], [3.822, 5.235, 13.918], [8.508, 4.164, 24.374], [5.168, 0.091, 20.644], [6.346, 5.931, 15.254], [6.456, 2.994, 18.902], [10.256, 1.577, 23.272], [5.005, 5.415, 22.788], [4.619, 3.997, 19.056], [9.122, 1.039, 15.868], [1.53, 1.254, 19.177], [8.664, 7.718, 14.311], [4.214, 5.556, 16.616], [8.568, 3.587, 19.09], [6.531, 7.178, 17.404], [1.242, 9.057, 18.76], [6.552, 3.928, 17.169], [1.826, 1.062, 16.295], [5.137, 6.976, 16.239], [5.629, 6.508, 12.551], [0.291, 9.218, 15.587], [8.059, 5.434, 16.8], [6.428, 1.884, 15.188], [4.34, 0.482, 16.545], [5.005, 3.918, 15.174], [7.761, 10.434, 13.503], [7.964, 1.305, 14.594], [6.953, 8.434, 13.034], [10.17, 7.6, 15.302], [5.921, 0.068, 17.304], [3.267, 7.753, 12.99], [0.286, 0.119, 17.29], [4.859, 1.481, 19.128], [1.478, 6.533, 19.103], [8.516, 2.681, 13.553]]}, "structure_after_r2SCAN": {"cell_angstrom": [10.5, 10.5, 30.0], "elements": "O O O O O Si Si O Si Si Si Si O O O O O O Si O O O Si O Si Si O Si Si O O O O O O Si O O O O Si O O O O Si Si Si O O O Si Si Si O O O O O O O Si O O O Si O O Si Si O O Hf O O O Hf Hf O O O O Hf O O Hf O O Hf O Hf O O O Hf O O O O O Hf Hf O O O O O O O Hf O O O O O O O Hf Hf Hf Hf O O O O O Hf O O Hf Hf O O Hf Hf O O Hf Hf O Hf Hf O O O O O O O O O O O Mo O O Y O O Y O Mo Y Mo Mo O Y O O O", "tags": "00011101110100101100001110110011101000110001010010101100001001111000111112211211212111211122221112222112222221121112112221112222221211211211122111111111111111111111111111", "positions_angstrom": [[0.65, 7.372, 8.652], [7.923, 1.244, 8.88], [8.606, 9.774, 5.867], [3.372, 2.326, 14.277], [2.758, 10.176, 13.894], [7.592, 7.134, 10.008], [7.054, 9.508, 6.31], [6.808, 8.252, 10.825], [8.093, 2.829, 9.24], [3.824, 6.398, 12.563], [3.577, 5.791, 7.242], [3.754, 9.047, 13.365], [9.646, 9.429, 8.175], [1.666, 3.479, 5.315], [9.147, 7.601, 10.154], [0.365, 2.667, 7.413], [10.432, 3.929, 12.422], [3.393, 7.597, 16.647], [6.63, 6.561, 7.045], [2.725, 1.775, 6.937], [2.504, 6.864, 6.643], [7.392, 6.573, 8.49], [2.885, 0.97, 14.921], [0.694, 1.561, 11.21], [5.359, 3.107, 10.956], [6.426, 0.661, 8.618], [5.428, 0.273, 9.834], [6.654, 5.378, 12.13], [10.016, 9.482, 6.607], [9.395, 3.806, 5.542], [9.389, 3.141, 10.134], [7.233, 5.678, 10.677], [4.87, 9.784, 12.348], [0.58, 0.2, 6.424], [4.884, 1.787, 11.739], [1.262, 1.297, 7.426], [8.175, 3.65, 7.856], [7.003, 2.709, 5.616], [6.697, 3.052, 10.074], [3.188, 5.582, 11.343], [0.353, 3.848, 6.267], [1.536, 0.612, 8.855], [5.041, 6.431, 7.334], [2.919, 0.115, 10.929], [3.737, 4.37, 6.496], [9.157, 4.117, 13.436], [5.783, 1.675, 5.925], [3.136, 2.977, 5.931], [5.712, 4.044, 12.26], [4.432, 2.27, 5.198], [4.746, 8.268, 14.394], [7.929, 3.869, 6.269], [2.885, 4.646, 10.07], [1.387, 0.312, 10.42], [6.676, 9.743, 7.883], [6.801, 7.912, 6.14], [5.627, 1.62, 7.56], [6.175, 0.134, 5.484], [9.577, 6.921, 16.606], [0.434, 5.36, 6.883], [0.163, 8.031, 6.19], [10.238, 8.49, 9.387], [0.526, 9.432, 10.478], [4.139, 3.607, 10.036], [8.02, 5.171, 12.935], [0.928, 6.899, 7.096], [2.892, 5.455, 8.674], [7.207, 5.324, 6.158], [4.498, 0.342, 11.142], [0.247, 3.133, 11.028], [1.469, 3.892, 10.269], [9.238, 4.355, 15.001], [9.925, 2.396, 19.042], [1.12, -0.029, 22.192], [9.865, 8.076, 24.202], [6.432, 6.355, 20.549], [6.441, 7.544, 18.839], [2.868, 1.387, 22.675], [0.608, 6.442, 14.089], [9.9, 1.106, 20.61], [6.369, 0.018, 24.146], [3.009, 9.158, 19.793], [9.866, 6.636, 22.678], [5.281, 9.258, 17.989], [9.045, 0.679, 18.336], [8.068, 4.855, 20.128], [4.616, 7.75, 22.388], [2.867, 1.094, 20.574], [1.151, 10.152, 20.055], [6.748, 1.029, 17.293], [4.617, 9.224, 23.777], [8.128, 5.222, 22.192], [2.867, 0.018, 24.148], [8.114, 7.748, 22.39], [2.795, 2.452, 19.036], [6.252, 3.9, 20.132], [6.503, 1.118, 20.301], [6.363, 8.076, 24.205], [4.617, 2.502, 22.385], [6.368, 5.267, 24.147], [4.617, 3.973, 23.775], [1.076, 4.996, 20.113], [1.077, 3.554, 18.596], [9.87, 5.267, 24.152], [2.867, 5.269, 24.15], [2.868, 8.078, 24.202], [8.128, -0.03, 22.192], [1.119, 5.221, 22.193], [9.869, 0.016, 24.15], [9.818, 7.518, 18.765], [2.797, 3.848, 20.493], [8.118, 2.499, 22.39], [2.728, 6.402, 20.506], [9.925, 9.034, 20.27], [6.762, 9.6, 15.394], [1.116, 7.749, 22.391], [6.337, 9.073, 20.245], [2.695, 7.537, 18.599], [2.866, 6.638, 22.677], [6.365, 6.638, 22.678], [1.118, 9.223, 23.777], [8.034, 6.122, 18.529], [9.848, 3.833, 20.486], [4.542, 6.658, 18.847], [4.622, -0.025, 22.192], [9.869, 2.826, 24.199], [8.118, 9.222, 23.777], [6.366, 2.828, 24.201], [1.12, 2.499, 22.388], [1.12, 3.972, 23.777], [8.207, 10.207, 19.96], [2.87, 2.827, 24.202], [8.144, 8.702, 18.484], [4.513, 5.076, 20.106], [6.366, 1.389, 22.676], [9.818, 6.355, 20.468], [3.683, 5.715, 14.007], [8.121, 3.973, 23.776], [4.769, -0.132, 20.029], [6.116, 5.605, 14.803], [6.111, 2.707, 18.444], [9.869, 1.386, 22.675], [4.618, 5.223, 22.191], [4.312, 3.754, 18.535], [9.008, 0.935, 15.366], [1.168, 1.051, 18.605], [8.512, 7.646, 13.975], [4.003, 5.067, 16.334], [8.198, 3.383, 18.559], [6.098, 6.978, 16.803], [0.913, 8.864, 18.246], [6.269, 3.612, 16.67], [1.629, 1.089, 15.87], [4.614, 6.552, 15.712], [5.504, 6.549, 12.378], [0.285, 9.027, 15.139], [7.718, 5.24, 16.36], [6.286, 1.712, 14.593], [4.176, 0.428, 15.882], [4.969, 3.642, 14.762], [7.836, 10.424, 12.871], [7.885, 1.208, 14.068], [6.75, 8.506, 12.979], [10.027, 7.458, 14.906], [5.723, -0.18, 16.579], [3.105, 7.86, 12.482], [0.098, -0.001, 16.769], [4.476, 1.254, 18.557], [1.084, 6.319, 18.543], [8.442, 2.636, 13.115]]}, "run_times": ["melt and quench of 2 cells with the learned potential PET-MAD, 64 runs (170 atoms): 2,051 to 5,493 s each on 4 vCPUs (AMD EPYC, Intel Xeon).", "r²SCAN relaxation, 128 runs (170 atoms): 131 to 1,350 s each on 16 vCPUs (AMD EPYC, Intel Xeon).", "HSE06 single point, 4 runs (170 atoms): 487 to 845 s each on 16 vCPUs (AMD EPYC, Intel Xeon)."]}